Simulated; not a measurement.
{"series": "Cr on B's site in different crystals, at a charge of +1, as a scatterer of heat", "what_changes": "the host, in order of its own conductivity", "about": "These values are gathered from the members' own records, and the series may have further members that aren't given here. A pair of members is compared in the methods that have both. The methods disagree on it if two put it in opposite orders, each by more than any stated margin, and it's otherwise too close to tell if one is within that margin. Signs are counted likewise. A percentage is null where the mean size is within the margin. Agreement between methods doesn't show that they're right.", "quantities": [{"quantity": "the thermal resistivity that 1e20 defects per cm³ add at 300 K, in m K/kW", "methods_and_checks": ["Each value is from VASP's force constants in that method, our T-matrix for one defect, and phono3py's Boltzmann equation, with our own sum over the three lowest branches. HSE06 and PBEsol take part of their force constants from r²SCAN, so the three aren't independent. Scattering by free carriers is left out, and for dopants that give them the measured added resistivity is typically four times r²SCAN's. For other impurities r²SCAN's is typically off by a factor of 1.6, either way. Both missed our pass mark of 1.5. Defects nearly always lower the conductivity, so the tally of signs says little here."], "members": [{"member": "BP", "r²SCAN": 4.9, "HSE06": 4.82, "PBEsol": 5.06}, {"member": "cubic BN", "r²SCAN": 1.7, "HSE06": 1.6, "PBEsol": 1.65}, {"member": "BAs", "r²SCAN": 7.67, "HSE06": 7.92, "PBEsol": 7.69}], "agreement": {"all methods": {"on_each_member's_sign": {"agree": 3, "disagree": 0}, "on_each_pair's_order": {"agree": 3, "disagree": 0}}, "HSE06 against r²SCAN": {"on_each_member's_sign": {"agree": 3, "disagree": 0}, "on_each_pair's_order": {"agree": 3, "disagree": 0}, "mean_difference": 0.0233, "mean_absolute_difference_as_percent_of_the_mean_size": 3.0, "mean_absolute_difference_in_changes_between_members_as_percent_of_their_mean_size": 5.9}, "PBEsol against r²SCAN": {"on_each_member's_sign": {"agree": 3, "disagree": 0}, "on_each_pair's_order": {"agree": 3, "disagree": 0}, "mean_difference": 0.0433, "mean_absolute_difference_as_percent_of_the_mean_size": 1.6, "mean_absolute_difference_in_changes_between_members_as_percent_of_their_mean_size": 3.5}}}, {"quantity": "the fall in the conductivity, as a mean over directions, at 300 K with 1e20 defects per cm³, in per cent", "methods_and_checks": ["Each value is from VASP's force constants in that method, our T-matrix for one defect, and phono3py's Boltzmann equation, with our own sum over the three lowest branches. HSE06 and PBEsol take part of their force constants from r²SCAN, so the three aren't independent. Scattering by free carriers is left out, and for dopants that give them the measured added resistivity is typically four times r²SCAN's. For other impurities r²SCAN's is typically off by a factor of 1.6, either way. Both missed our pass mark of 1.5. Defects nearly always lower the conductivity, so the tally of signs says little here."], "members": [{"member": "BP", "r²SCAN": 68.9, "HSE06": 71.2, "PBEsol": 70.6}, {"member": "cubic BN", "r²SCAN": 57.2, "HSE06": 58.4, "PBEsol": 58.3}, {"member": "BAs", "r²SCAN": 91.7, "HSE06": 92.8, "PBEsol": 90.6}], "agreement": {"margin": 1.0, "all methods": {"on_each_member's_sign": {"agree": 3, "disagree": 0}, "on_each_pair's_order": {"agree": 3, "disagree": 0}}, "HSE06 against r²SCAN": {"on_each_member's_sign": {"agree": 3, "disagree": 0}, "on_each_pair's_order": {"agree": 3, "disagree": 0}, "mean_difference": 1.53, "mean_absolute_difference_as_percent_of_the_mean_size": 2.1, "mean_absolute_difference_in_changes_between_members_as_percent_of_their_mean_size": 3.5}, "PBEsol against r²SCAN": {"on_each_member's_sign": {"agree": 3, "disagree": 0}, "on_each_pair's_order": {"agree": 3, "disagree": 0}, "mean_difference": 0.567, "mean_absolute_difference_as_percent_of_the_mean_size": 1.8, "mean_absolute_difference_in_changes_between_members_as_percent_of_their_mean_size": 8.1}}}, {"quantity": "the guest's mean stiffness against being moved alone, as a change in per cent from that of the atom that it replaces", "methods_and_checks": ["Each value is from VASP's force constants in that method, our T-matrix for one defect, and phono3py's Boltzmann equation, with our own sum over the three lowest branches. HSE06 and PBEsol take part of their force constants from r²SCAN, so the three aren't independent. Scattering by free carriers is left out, and for dopants that give them the measured added resistivity is typically four times r²SCAN's. For other impurities r²SCAN's is typically off by a factor of 1.6, either way. Both missed our pass mark of 1.5."], "members": [{"member": "BP", "r²SCAN": -2.0, "HSE06": -10.0, "PBEsol": -4.0}, {"member": "cubic BN", "r²SCAN": 15.0, "HSE06": 12.0, "PBEsol": 9.0}, {"member": "BAs", "r²SCAN": 3.0, "HSE06": -8.0, "PBEsol": 1.0}], "agreement": {"margin": 2.0, "all methods": {"on_each_member's_sign": {"agree": 1, "disagree": 1, "too_close_to_tell": 1}, "on_each_pair's_order": {"agree": 2, "disagree": 0, "too_close_to_tell": 1}}, "HSE06 against r²SCAN": {"on_each_member's_sign": {"agree": 1, "disagree": 1, "too_close_to_tell": 1}, "on_each_pair's_order": {"agree": 2, "disagree": 0, "too_close_to_tell": 1}, "mean_difference": -7.33, "mean_absolute_difference_as_percent_of_the_mean_size": 110.0, "mean_absolute_difference_in_changes_between_members_as_percent_of_their_mean_size": 47.1}, "PBEsol against r²SCAN": {"on_each_member's_sign": {"agree": 1, "disagree": 0, "too_close_to_tell": 2}, "on_each_pair's_order": {"agree": 3, "disagree": 0}, "mean_difference": -3.33, "mean_absolute_difference_as_percent_of_the_mean_size": 50.0, "mean_absolute_difference_in_changes_between_members_as_percent_of_their_mean_size": 23.5}}}]}